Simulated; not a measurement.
{"formula": "RbFeMo2O8", "space_group": "P-3m1", "property": "relaxed structure and ground state", "method": {"name": "PBE", "program": "dft", "in_general": "The crystal is relaxed with density functional theory in a plane-wave PAW code, using PBE, a GGA functional, with spin. DFT starts from a learned potential's guess (PET-MAD or PET-OMat) where that lies near the starting structure, and from the starting structure too where the guess goes far. A few collinear magnetic orders are tried wherever a moment survives, and the relaxation keeps the starting symmetry unless such an order lowers it. All this is at 0 K, for perfectly ordered crystals, without zero-point energy, spin–orbit coupling, a Hubbard U or long-range dispersion forces."}, "caution": "Some of these results are doubtful; see the notes after them.", "structure": {"cell": {"a": 5.754, "c": 7.791}, "sites": [["Rb", "1a", 0, 0, 0], ["Fe", "1b", 0, 0, 0.5], ["Mo", "2d", "1/3", "2/3", 0.2767], ["O", "2d", "1/3", "2/3", 0.0541], ["O", "6i", 0.1623, 0.8377, 0.3474]], "relaxed_in": "PBE", "starting_structure": "a calculated one from the Materials Project", "before_relaxation": {"space_group": "P-3m1", "cell": {"a": 5.788, "c": 7.877}, "sites": [["Rb", "1a", 0, 0, 0], ["Fe", "1b", 0, 0, 0.5], ["Mo", "2d", "1/3", "2/3", 0.2791], ["O", "2d", "1/3", "2/3", 0.0568], ["O", "6i", 0.1614, 0.8386, 0.3486]]}}, "values": {"volume_Å3_per_atom": 18.62, "density_g_per_cm3": 3.43, "formation_energy_eV_per_atom": -1.905, "band_gap_eV": 1.18, "least_direct_gap_eV": 1.21, "magnetic_order": "antiferromagnetic", "net_spin_moment_μB_per_formula_unit": 0.0, "largest_atomic_spin_moment_μB": 3.79}, "notes_on_the_results": {"notes": ["Relaxed RbFeMo₂O₈: space group P-3m1, 12 atoms in the primitive cell, 18.62 Å³ per atom, 3.43 g/cm³", "Neighbours: Rb has 12 O (6 at 3.15 and 6 at 3.35 Å). Fe has 6 O at 2.01 Å [FeO₆ octahedron]. Mo has 4 O (1 at 1.73 and 3 at 1.79 Å) [MoO₄ tetrahedron]. O1 has 1 Mo at 1.73 Å and 3 Rb at 3.35 Å. O2 has 1 Mo at 1.79 Å, 1 Fe at 2.01 Å (Mo–O–Fe 162°) and 1 Rb at 3.15 Å. The shortest Fe–Mo distance is 3.75 Å, Rb–Fe 3.90 Å and Rb–Mo 3.96 Å.", "Formation energy: −1.905 eV per atom, from bcc Rb (space group Im-3m), ferromagnetic bcc Fe (space group Im-3m), bcc Mo (space group Im-3m) and O₂ molecules.", "Magnetism: antiferromagnetic, with no net moment. Spins are opposed in 2/3 of the Fe–Fe pairs at 5.75 Å and in all at 7.79 Å. The spins form alternating (011) layers, 4.2 Å apart. The moments within atomic spheres, whose radii are about 0.4 of each atom's shortest bond and so grow with it, are Fe ±3.79, O2 ±0.07 μB.", "This is the lowest state found from five collinear starts. On the structure relaxed from parallel spins, rougher runs with fewer k-points give the states these energies in meV per Fe, by the share of Fe–Fe pairs that are opposed: this order (2/3 at 5.75 Å and all at 7.79 Å), −13.3; 2/3 at 5.75 Å and none at 7.79 Å, −13.0; none at 5.75 Å and all at 7.79 Å, −0.1; parallel, 0. With the full k-points, and relaxed only where that promised a gain, this state lies 13.0 meV per Fe below parallel spins. Relaxing this order promised next to no gain, so its structure is the one to which the parallel start relaxed. The list leaves out the state without moments, which lies at +1263.", "By our own fit to the orders' energies, the Fe–Fe pairs at 5.75 Å favour opposed spins, yet this order has 1/3 of them parallel. So a non-collinear order, which this search leaves out, is likely to be lower.", "Band gap (PBE): 1.18 eV, indirect. The least direct gap is 1.21 eV. That is in the zone of the magnetic cell, which is twice as large as the crystal's primitive cell and folds its bands."]}, "run_times": {"this_calculation": ["PBE single point, 10 runs: from 4 s (12 atoms, 36 k-points, light settings) to 18 s (12 atoms, 288 k-points, spin-polarised) on 4 vCPUs, summing to 1.7 min.", "PBE single point (24 atoms, 144 k-points, spin-polarised): 12 s on 16 vCPUs (AMD EPYC).", "PBE relaxation, 2 runs (12 atoms, 7 steps): 11 s (48 k-points) and 17 s (100 k-points, spin-polarised) on 4 vCPUs.", "PBE relaxation (12 atoms, 240 k-points, 4 steps): 8 s on 16 vCPUs (Intel Xeon).", "PBE single point with band energies, 2 runs (24 atoms, 144 k-points, spin-polarised): 29 s (bands at 53 k-points) and 53 s (bands at 75 k-points) on 16 vCPUs.", "Together these used 36 vCPU-minutes."]}}